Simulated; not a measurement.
{"formula": "Ga2Se2S", "space_group": "Cc", "property": "lattice thermal conductivity", "of": {"temperature_K": 300}, "method": {"name": "the phonons' Boltzmann equation with three-phonon, four-phonon and isotope scattering, and wave-like tunnelling between branches, on forces from r²SCAN", "program": "The DFT code, phono3py 4.13 and FourPhonon 1.3, with our own scripts for the force constants", "known_error": "In our test of r²SCAN near 300 K on 44 crystals that are bonded in three dimensions, it lay typically 13% above single crystals' measured values and 50% above polycrystals', and one in ten was off by a factor of 2."}, "notes": ["The crystal is taken as perfectly ordered, and any mixing of its elements on one kind of site, as in a solid solution, would usually lower the conductivity, and greatly if their masses differ widely.", "The conductivity is a mean over directions, for the perfect lattice as it is at 0 K, whether or not that survives to this temperature.", "The force constants were fitted to the forces in 142 randomly displaced supercells, with Born charges found by perturbation theory with r²SCAN.", "The strongest bonds set the cubic forces' share, which says little of a loosely held atom.", "The carriers' medians are weighted by the heat that each mode carries, and that of the free path needn't be the product of the other two. These medians follow whichever modes still carry the heat, so more scattering can raise them.", "Branches are counted from the lowest at each wavevector.", "The phonons' mesh has 990 wavevectors, and a listed mode's share of the heat is that of all its equivalent wavevectors together. The modes nearest Γ also stand for the longer waves that the mesh misses, so their shares, and those of the lowest frequencies, depend on the mesh.", "Tunnelling between branches is in the conductivity, and is left out of the shares of the heat and of the medians.", "The grains' walls are taken to scatter every phonon. The values by axis within one grain include tunnelling.", "An element's sites are numbered in the order in which the structure lists them.", "Wavevectors q are in the reciprocal axes of the conventional cell.", "The remaining notes are on the crystal's structure and ground state.", "The gap in r²SCAN is typically 20 to 30% too narrow, by our tests."], "values": {"conductivity_W_per_m_K": 6.2, "conductivity_by_axis_W_per_m_K": {"a": 6.1, "b": 5.2, "c": 8.2}, "principal_conductivities_W_per_m_K": [5.2, 5.2, 8.2], "isotopically_pure_conductivity_W_per_m_K": 6.3, "conductivity_in_100_nm_grains_W_per_m_K": 3.3, "conductivity_by_axis_within_one_100_nm_grain_W_per_m_K": {"a": 3.4, "b": 2.8, "c": 4.3}, "frequency_below_which_heat_is_carried_in_100_nm_grains_cm-1": {"50%": 51, "90%": 96}, "percent_of_heat_by_the_lowest_three_branches_in_100_nm_grains": 70, "lattice_thermal_diffusivity_mm2_per_s": 4.0, "isochoric_heat_capacity_MJ_per_m3_K": 1.57, "heat_carriers": {"median_free_path_nm": 78, "median_speed_km_per_s": 2.0, "median_lifetime_ps": 35, "percent_of_heat_capacity_that_carries_half_the_heat": 1.1}, "frequency_below_which_heat_is_carried_cm-1": {"50%": 41, "90%": 77}, "percent_of_heat_by_frequency_cm-1": {"0 to 10": 1, "10 to 20": 17, "20 to 30": 18, "30 to 40": 12, "40 to 50": 18, "50 to 60": 12, "60 to 70": 8, "70 to 80": 5, "80 to 90": 2, "90 to 100": 2, "over 100": 5}, "percent_of_heat_by_branch": {"1": 29, "2": 28, "3": 25, "4": 5, "5": 4, "6": 1, "7 to 30": 7}, "modes_that_carry_the_most_heat": [{"branch": 1, "at": "q = (0, 0, 1/9)", "equivalent_wavevectors": 2, "frequency_cm-1": 12, "speed_km_per_s": 2.2, "lifetime_ps": 380, "percent_of_heat": 1.9}, {"branch": 3, "at": "q = (1/5, 0, −1/9)", "equivalent_wavevectors": 2, "frequency_cm-1": 23, "speed_km_per_s": 3.7, "lifetime_ps": 120, "percent_of_heat": 1.8}, {"branch": 3, "at": "q = (0, 1/11, 0)", "equivalent_wavevectors": 2, "frequency_cm-1": 18, "speed_km_per_s": 3.6, "lifetime_ps": 170, "percent_of_heat": 1.8}, {"branch": 3, "at": "q = (0, 1/11, 1/9)", "equivalent_wavevectors": 4, "frequency_cm-1": 30, "speed_km_per_s": 4.1, "lifetime_ps": 59, "percent_of_heat": 1.7}, {"branch": 3, "at": "q = (1/5, 1/11, −1/9)", "equivalent_wavevectors": 4, "frequency_cm-1": 29, "speed_km_per_s": 3.6, "lifetime_ps": 68, "percent_of_heat": 1.6}, {"branch": 2, "at": "q = (0, 1/11, 0)", "equivalent_wavevectors": 2, "frequency_cm-1": 11, "speed_km_per_s": 2.4, "lifetime_ps": 300, "percent_of_heat": 1.4}, {"branch": 3, "at": "q = (1/5, 0, 0)", "equivalent_wavevectors": 2, "frequency_cm-1": 22, "speed_km_per_s": 3.2, "lifetime_ps": 120, "percent_of_heat": 1.3}, {"branch": 1, "at": "q = (0, 1/11, 0)", "equivalent_wavevectors": 2, "frequency_cm-1": 9, "speed_km_per_s": 2.2, "lifetime_ps": 320, "percent_of_heat": 1.3}], "heat_capacity_weighted_anharmonic_linewidth_percent_of_frequency": 0.91, "cubic_forces_at_classical_thermal_displacements_percent_of_harmonic": 18, "four_phonon_percent_of_heat_carrying_phonons_scattering": 11, "tunnelling_percent_of_conductivity": 1}, "structure": {"cell": {"a": 11.625, "b": 6.636, "c": 7.375, "beta": 120.89}, "sites": [["Ga", "4a", 0, 0.0615, 0], ["Ga", "4a", 0.1574, 0.3972, 0.4925], ["Se", "4a", 0.0217, 0.4161, 0.1071], ["Se", "4a", 0.3595, 0.3997, 0.1147], ["S", "4a", 0.1965, 0.0894, 0.6265]], "relaxed_in": "r²SCAN", "starting_structure": "a calculated one from the Open Quantum Materials Database"}, "ground_state": {"method": "r²SCAN", "program": "dft", "energy_above_hull_meV_per_atom": 4, "magnetic_order": "none"}, "notes_on_the_results": {"notes": ["The direction of the lowest principal value lies 2° from the normal to b and c.", "The conductivity would be 14% higher without four-phonon scattering, and unchanged in the relaxation-time approximation.", "Our own correction for the longest sound waves, which phono3py's mesh samples poorly, gives 11% of the conductivity.", "By the fitted force constants, the lowest optical mode at Γ is 61 cm⁻¹, moving the atoms mostly along b, with 45% of its kinetic energy on Ga (26% on Ga1 and 20% on Ga2), 38% on Se (21% on Se1 and 17% on Se2) and 17% on S; and the lowest mode of the waves that double the cell, at q = (1/2, 1/2, 0), is 40 cm⁻¹, with 50% of its kinetic energy on Se (28% on Se2 and 22% on Se1) and 43% on Ga (22% on Ga2 and 21% on Ga1). A mode can be low because its atoms are heavy, so these shares needn't show which atom is held most loosely.", "A separate calculation of its harmonic spectrum, by frozen waves, found no imaginary mode at its own wavevectors."]}, "run_times": {"this_property": ["Drawing of randomly displaced supercells: 2 s on 4 vCPUs (AMD EPYC).", "r²SCAN single point, 110 runs: from 7 s (50 atoms, 6 k-points) to 24 s (50 atoms, 12 k-points) on 16 vCPUs, summing to 25 min.", "r²SCAN single point, 36 runs (30 atoms): from 20 s to 31 s (both of those: 12 k-points) on 4 vCPUs (AMD EPYC), summing to 14 min.", "r²SCAN DFPT permittivity and Born charges with their ground state (10 atoms, 4×4×4 k-mesh, further k-points of its own for the field's response): 48 s on 16 vCPUs (AMD EPYC).", "phono3py and FourPhonon, phonon Boltzmann transport with three-phonon scattering and randomly sampled four-phonon processes, after a fit of force constants to given forces (10 atoms, 990 three-phonon q-points): 5.6 min on 16 vCPUs (AMD EPYC).", "Together these used 9.3 vCPU-hours."]}}